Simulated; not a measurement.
{"series": "Defects on Ge's site in ordered SiGe, at a charge of −2, as scatterers of heat", "what_changes": "the guest", "about": "These values are gathered from the members' own records, and the series may have further members that aren't given here. A pair of members is compared in the methods that have both. The methods disagree on it if two put it in opposite orders, each by more than any stated margin, and it's otherwise too close to tell if one is within that margin. Signs are counted likewise. A percentage is null where the mean size is within the margin. Agreement between methods doesn't show that they're right.", "quantities": [{"quantity": "the thermal resistivity that 1e20 defects per cm³ add at 300 K, in m K/kW", "methods_and_checks": ["Each value is from VASP's force constants in that method, our T-matrix for one defect, and phono3py's Boltzmann equation, with our own sum over the three lowest branches. HSE06 and PBEsol take part of their force constants from r²SCAN, so the three aren't independent. Scattering by free carriers is left out, and for dopants that give them the measured added resistivity is typically four times r²SCAN's. For other impurities r²SCAN's is typically off by a factor of 1.6, either way. Both missed our pass mark of 1.5. Defects nearly always lower the conductivity, so the tally of signs says little here."], "members": [{"member": "Be", "r²SCAN": 4.69, "HSE06": 4.47, "PBEsol": 5.16}, {"member": "Mg", "r²SCAN": 10.8, "HSE06": 10.2, "PBEsol": 12.9}, {"member": "Ca", "note": "It's rough in r²SCAN, for a reason that its own record gives. In r²SCAN the guest has moved 1.0 Å off the site of the Ge that it replaces, so it isn't a plain substitution.", "r²SCAN": 24.4, "HSE06": 21.1}, {"member": "Zn", "r²SCAN": 3.3, "HSE06": 3.97, "PBEsol": 4.06}, {"member": "W", "r²SCAN": 14.7, "HSE06": 13.9, "PBEsol": 16.0}], "agreement": {"all methods": {"on_each_member's_sign": {"agree": 5, "disagree": 0}, "on_each_pair's_order": {"agree": 10, "disagree": 0}}, "HSE06 against r²SCAN": {"on_each_member's_sign": {"agree": 5, "disagree": 0}, "on_each_pair's_order": {"agree": 10, "disagree": 0}, "mean_difference": -0.85, "mean_absolute_difference_as_percent_of_the_mean_size": 9.7, "mean_absolute_difference_in_changes_between_members_as_percent_of_their_mean_size": 16.3}, "PBEsol against r²SCAN": {"on_each_member's_sign": {"agree": 4, "disagree": 0}, "on_each_pair's_order": {"agree": 6, "disagree": 0}, "mean_difference": 1.16, "mean_absolute_difference_as_percent_of_the_mean_size": 13.8, "mean_absolute_difference_in_changes_between_members_as_percent_of_their_mean_size": 13.5}}}, {"quantity": "the fall in the conductivity, as a mean over directions, at 300 K with 1e20 defects per cm³, in per cent", "methods_and_checks": ["Each value is from VASP's force constants in that method, our T-matrix for one defect, and phono3py's Boltzmann equation, with our own sum over the three lowest branches. HSE06 and PBEsol take part of their force constants from r²SCAN, so the three aren't independent. Scattering by free carriers is left out, and for dopants that give them the measured added resistivity is typically four times r²SCAN's. For other impurities r²SCAN's is typically off by a factor of 1.6, either way. Both missed our pass mark of 1.5. Defects nearly always lower the conductivity, so the tally of signs says little here."], "members": [{"member": "Be", "r²SCAN": 37.5, "HSE06": 37.4, "PBEsol": 35.6}, {"member": "Mg", "r²SCAN": 57.9, "HSE06": 57.6, "PBEsol": 58.0}, {"member": "Ca", "note": "It's rough in r²SCAN, for a reason that its own record gives. In r²SCAN the guest has moved 1.0 Å off the site of the Ge that it replaces, so it isn't a plain substitution.", "r²SCAN": 75.7, "HSE06": 73.8}, {"member": "Zn", "r²SCAN": 29.7, "HSE06": 34.6, "PBEsol": 30.4}, {"member": "W", "r²SCAN": 65.2, "HSE06": 65.0, "PBEsol": 63.2}], "agreement": {"margin": 1.0, "all methods": {"on_each_member's_sign": {"agree": 5, "disagree": 0}, "on_each_pair's_order": {"agree": 10, "disagree": 0}}, "HSE06 against r²SCAN": {"on_each_member's_sign": {"agree": 5, "disagree": 0}, "on_each_pair's_order": {"agree": 10, "disagree": 0}, "mean_difference": 0.48, "mean_absolute_difference_as_percent_of_the_mean_size": 2.8, "mean_absolute_difference_in_changes_between_members_as_percent_of_their_mean_size": 11.5}, "PBEsol against r²SCAN": {"on_each_member's_sign": {"agree": 4, "disagree": 0}, "on_each_pair's_order": {"agree": 6, "disagree": 0}, "mean_difference": -0.775, "mean_absolute_difference_as_percent_of_the_mean_size": 2.5, "mean_absolute_difference_in_changes_between_members_as_percent_of_their_mean_size": 8.0}}}, {"quantity": "the guest's mean stiffness against being moved alone, as a change in per cent from that of the atom that it replaces", "methods_and_checks": ["Each value is from VASP's force constants in that method, our T-matrix for one defect, and phono3py's Boltzmann equation, with our own sum over the three lowest branches. HSE06 and PBEsol take part of their force constants from r²SCAN, so the three aren't independent. Scattering by free carriers is left out, and for dopants that give them the measured added resistivity is typically four times r²SCAN's. For other impurities r²SCAN's is typically off by a factor of 1.6, either way. Both missed our pass mark of 1.5."], "members": [{"member": "Be", "r²SCAN": -24.0, "HSE06": -23.0, "PBEsol": -18.0}, {"member": "Mg", "r²SCAN": -29.0, "HSE06": -32.0, "PBEsol": -30.0}, {"member": "Ca", "note": "It's rough in r²SCAN, for a reason that its own record gives. In r²SCAN the guest has moved 1.0 Å off the site of the Ge that it replaces, so it isn't a plain substitution.", "r²SCAN": -53.0, "HSE06": -53.0}, {"member": "Zn", "r²SCAN": -25.0, "HSE06": -28.0, "PBEsol": -22.0}, {"member": "W", "r²SCAN": 70.0, "HSE06": 67.0, "PBEsol": 74.0}], "agreement": {"margin": 2.0, "all methods": {"on_each_member's_sign": {"agree": 5, "disagree": 0}, "on_each_pair's_order": {"agree": 9, "disagree": 0, "too_close_to_tell": 1}}, "HSE06 against r²SCAN": {"on_each_member's_sign": {"agree": 5, "disagree": 0}, "on_each_pair's_order": {"agree": 9, "disagree": 0, "too_close_to_tell": 1}, "mean_difference": -1.6, "mean_absolute_difference_as_percent_of_the_mean_size": 5.0, "mean_absolute_difference_in_changes_between_members_as_percent_of_their_mean_size": 4.4}, "PBEsol against r²SCAN": {"on_each_member's_sign": {"agree": 4, "disagree": 0}, "on_each_pair's_order": {"agree": 5, "disagree": 0, "too_close_to_tell": 1}, "mean_difference": 3.0, "mean_absolute_difference_as_percent_of_the_mean_size": 9.5, "mean_absolute_difference_in_changes_between_members_as_percent_of_their_mean_size": 7.4}}}]}